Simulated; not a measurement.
{"series": "The Lu adatom on LuSi (CrB type)", "what_changes": "the face", "about": "These values are gathered from the members' own records, and the series may have further members that aren't given here. A pair of members is compared in the methods that have both. The methods disagree on it if two put it in opposite orders, each by more than any stated margin, and it's otherwise too close to tell if one is within that margin. Signs are counted likewise. A percentage is null where the mean size is within the margin. Agreement between methods doesn't show that they're right.", "quantities": [{"quantity": "its migration barrier in the easiest direction, in eV", "methods_and_checks": ["Plane-wave DFT, on the structures of each member's meta-GGA, which began from a learned potential's search. PBEsol and RPBE are single points. A migration barrier is the highest saddle of the lowest route found on which the defect advances without end, over the lowest form that has the same atoms, which needn't lie on that route. The faces are bare and relaxed, and are ideal cuts unless a note says otherwise. A plane's energy here is the mean of an ideal cut's two sides, so a single face of another plane can be lower. This method missed its lab check. The main method differed from 11 measured barriers of a metal's own adatom, on faces of Al, Cu, Ir, Rh and W, by 22% on average (9 too high), and gave no value for 1 more. Our limit for passing is 20%. Vacancies, formation energies and compounds' faces are unchecked."], "members": [{"member": "(001)", "note": "Its cell has 60 sites. In r²SCAN the Si adatom on (001) forms for under 0.15 eV, so in equilibrium this face wouldn't stay as it was cut.", "r²SCAN": 1.58, "PBEsol": 1.39, "RPBE": 1.42}, {"member": "(010)", "note": "Its cell has 64 sites. The search found other magnetic states, lower by up to 0.27 eV in r²SCAN and 0.10 eV in RPBE. Their energies are used, but their structures weren't relaxed again. r²SCAN tends to overstate metals' magnetism. In r²SCAN the Si adatom on (010) forms for under 0.15 eV, so in equilibrium this face wouldn't stay as it was cut.", "r²SCAN": 0.5, "PBEsol": 0.5, "RPBE": 0.48}, {"member": "(110)"}]}, {"quantity": "its activation energy in the easiest direction, with its effective formation from the bulk at the exact composition, in eV", "methods_and_checks": ["Plane-wave DFT, on the structures of each member's meta-GGA, which began from a learned potential's search. PBEsol and RPBE are single points. A migration barrier is the highest saddle of the lowest route found on which the defect advances without end, over the lowest form that has the same atoms, which needn't lie on that route. The faces are bare and relaxed, and are ideal cuts unless a note says otherwise. A plane's energy here is the mean of an ideal cut's two sides, so a single face of another plane can be lower. This method missed its lab check. The main method differed from 11 measured barriers of a metal's own adatom, on faces of Al, Cu, Ir, Rh and W, by 22% on average (9 too high), and gave no value for 1 more. Our limit for passing is 20%. Vacancies, formation energies and compounds' faces are unchecked."], "members": [{"member": "(001)", "note": "Its cell has 60 sites. In r²SCAN the Si adatom on (001) forms for under 0.15 eV, so in equilibrium this face wouldn't stay as it was cut.", "r²SCAN": 3.22, "PBEsol": 2.92, "RPBE": 2.87}, {"member": "(010)", "note": "Its cell has 64 sites. The search found other magnetic states, lower by up to 0.27 eV in r²SCAN and 0.10 eV in RPBE. Their energies are used, but their structures weren't relaxed again. r²SCAN tends to overstate metals' magnetism. In r²SCAN the Si adatom on (010) forms for under 0.15 eV, so in equilibrium this face wouldn't stay as it was cut.", "r²SCAN": 2.88, "PBEsol": 3.0, "RPBE": 2.66}, {"member": "(110)"}]}]}